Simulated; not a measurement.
{"formula": "WSb2O6", "space_group": "P-1", "property": "point defect", "of": {"defect": "interstitial Sb"}, "method": {"name": "DD-RSH-CAM supercell at one k-point, with the atoms held where r²SCAN left them after a search in PBEsol, and corrected for its size", "program": "VASP 6.6.1, with our DFT code for the band gap and the permittivities, and pydefect 0.10.1 for the correction"}, "notes": ["Charges from +5 to +1 were calculated, in a supercell of 72 atoms whose images lie 10.0 Å apart. There, at one mean-value k-point, away from Γ, VASP relaxed 19 defect structures with PBEsol, and then, with r²SCAN, the best at each charge that the defect held. A relaxation stops, often at its first step in the second functional, once it is predicted to gain under 4 meV more in the first or 8 meV in the second, and that gain is counted. One that runs out of steps may have up to 50 meV left. The size correction (after Kumagai and Oba) uses a static permittivity of 19 to 76 by axis.", "Only its likeliest places were calculated, so a lower one may have been missed. Only the nearest neighbours are listed, so longer bonds may be left out.", "The remaining notes are on the crystal's structure and ground state.", "The gap in r²SCAN is typically 20 to 30% too narrow, by our tests."], "caution": "Some of these results are doubtful; see the notes after them.", "values": {"host_band_gap_eV": 2.97, "stable_charges": null, "transition_levels": [{"charges": "+5/+3", "above_valence_band_eV": 1.37, "below_conduction_band_eV": 1.6}, {"charges": "+3/+2", "above_valence_band_eV": null, "below_conduction_band_eV": null}, {"charges": "+2/+1", "above_valence_band_eV": null, "below_conduction_band_eV": null}, {"charges": "+1/0", "above_valence_band_eV": null, "below_conduction_band_eV": null}]}, "structure": {"cell": {"a": 7.471, "b": 7.501, "c": 10.252, "alpha": 70.81, "beta": 71.17, "gamma": 83.31}, "sites": [["W", "2i", 0.2277, 0.2714, 0.0107], ["W", "2i", 0.2681, 0.7734, -0.0002], ["Sb", "2i", 0.0683, 0.1255, 0.671], ["Sb", "2i", 0.1279, 0.5683, 0.6682], ["Sb", "2i", 0.3787, 0.9235, 0.3335], ["Sb", "2i", 0.425, 0.374, 0.3319], ["O", "2i", 0.0246, 0.7439, 0.9432], ["O", "2i", 0.0895, 0.7337, 0.1866], ["O", "2i", 0.1241, 0.8023, 0.434], ["O", "2i", 0.1942, 0.3774, 0.5635], ["O", "2i", 0.2424, 0.0895, 0.1852], ["O", "2i", 0.2504, 0.4747, 0.0599], ["O", "2i", 0.2453, 0.0253, 0.9435], ["O", "2i", 0.2659, 0.4031, 0.813], ["O", "2i", 0.3079, 0.1173, 0.4354], ["O", "2i", 0.3833, 0.69, 0.5626], ["O", "2i", 0.4011, 0.7576, 0.8147], ["O", "2i", 0.4749, 0.7541, 0.0577]], "relaxed_in": "r²SCAN", "starting_structure": "a calculated one from the Materials Cloud three-dimensional crystals database, as copied in the data set Massive Atomic Diversity"}, "ground_state": {"method": "r²SCAN", "program": "our DFT code", "energy_above_hull_meV_per_atom": 0, "magnetic_order": "none"}, "notes_on_the_results": {"notes": ["VASP then ran DD-RSH-CAM on five of the defect's structures and on the perfect cell, with the atoms held. Those are the states that were stable in r²SCAN or might become so, and the hybrid hasn't tested any other charge. The valence-band top is the perfect cell's highest level, moved by r²SCAN's step from its k-point to the true top, and the gap of 3.0 eV is DD-RSH-CAM's by our DFT code. These values leave out spin–orbit coupling, which narrows the ground state's gap by 0.02 eV. DD-RSH-CAM's share of exact exchange falls from 100% at short range to 19% at long range, which is the inverse of the crystal's electronic permittivity, and is half way between at 0.4 Å. Where a band edge is made of d levels whose shell isn't full, DD-RSH-CAM's gap can be far too wide: by 1 to 3 eV in the monoxides from MnO to NiO (Liu et al., 2020, J. Phys.: Condens. Matter 32, 015502). In our tests it is 0.7 eV too wide in TiO₂, whose shell is empty, and in LiCoO₂, whose cobalt has no moment, it is 6.5 eV where HSE06 gives 4.2.", "As the Fermi level rises through the gap, the defect's charge seems to go from +5 to +3, then +2, then +1, then 0. (+5/+3) lies 1.37 eV above the valence-band top and 1.60 eV below the conduction-band bottom. It takes more than one electron at once (negative U), and there the charge +4 lies 0.21 eV higher. (+3/+2) isn't settled: at a charge of +2, its electron might trap itself in so polar a crystal, and no distortion that would trap it was calculated. (+2/+1) isn't settled: at a charge of +2, its electron might trap itself in so polar a crystal, and no distortion that would trap it was calculated. (+1/0) isn't settled: at a charge of +1, a further electron may well be held like the one before it, but this method can't show by how much. It isn't known whether the defect can turn negative.", "Counting from the valence-band top, the study from r²SCAN's energies, in HSE06's gap of 2.4 eV, has (+5/+3) at 0.84 eV; (+3/+2) not settled; (+2/+1) not settled; (+1/0) not settled. That puts (+5/+3) 1.61 eV below HSE06's conduction-band bottom. Not all of that study's levels are settled.", "At a charge of +3, it has 3 O at 1.98 to 2.08 Å, and one Sb atom has moved 1.5 Å away from it. At a charge of +5, it has 5 O at 1.97 to 2.10 Å, and one Sb atom has moved 1.5 Å away from it.", "At a charge of +4, DD-RSH-CAM leaves a force of 1.3 eV/Å, net of any in the perfect cell, on an atom of a localised state that misses being stable by 0.21 eV, so that state might gain up to some tenths of an eV by relaxing.", "At a charge of +5 the correction for the cell's size is 2.0 eV. It takes the charge as a point, and hasn't been tested here at so high a charge, so what rests on that state is less sure than usual.", "These further numbers aren't settled. By DD-RSH-CAM's own states, at +5, +4, +3, +2 and +1, the metastable (+2/+1) lies 1.48 eV below the conduction-band bottom, and (+3/+2) lies 2.18 eV inside the conduction band."], "on_the_method": {"known_error": "This sort of defect wasn't checked systematically, but donors' levels deeper than 0.1 eV were 0.4 eV from measured ones on average, and anion vacancies' 0.2 eV."}}, "run_times": {"this_property": ["Our DFT code, r²SCAN DFPT permittivity and Born charges with their ground state (36 atoms, 40 k-points, further k-points of its own for the field's response): 3.0 min on 16 vCPUs (AMD EPYC).", "Our DFT code, RPA@r²SCAN dielectric matrix at one q-point with its ground state (36 atoms, 2 k-points, 2,142 empty bands, 100 eV screening cutoff): 3.4 min on 16 vCPUs (Intel Xeon).", "Our DFT code, DD-RSH-CAM single point (36 atoms, 18 k-points): 3.0 min on 32 vCPUs (Intel Xeon).", "Our DFT code, r²SCAN single point (36 atoms, 18 k-points): 23 s on 4 vCPUs (Intel Xeon 6975P-C).", "Our DFT code, HSE06 single point (36 atoms, 18 k-points): 93 s on 32 vCPUs (AMD EPYC).", "Our DFT code, r²SCAN single point with band energies (36 atoms, 45 k-points, bands at 4 k-points): 56 s on 4 vCPUs (Intel Xeon 6975P-C).", "Our DFT code, r²SCAN DFPT Γ-point phonons, permittivity and Born charges with their ground state (36 atoms, 40 k-points, further k-points of its own for the field's response): 6.6 min on 16 vCPUs (AMD EPYC).", "Our DFT code, r²SCAN DFPT Γ-point phonons with their ground state (36 atoms, 140 k-points): 23 min on 16 vCPUs (AMD EPYC).", "pydefect, finite-size charge corrections, 29 runs: 2 to 3 s each on 4 vCPUs, summing to 71 s.", "Its runs, timed or not, include those on the perfect crystal, and the semilocal search for the defect's structures."]}}